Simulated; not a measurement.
{"formula": "GaPO4", "space_group": "Cc", "property": "relaxed structure and formation energy", "method": {"name": "r²SCAN", "program": "dft", "known_error": "On oxides and halides in our tests, it missed measured formation enthalpies by 0.07 eV per atom and volumes by 1% on average. Its competing phases and elements may have used any of our builds. Put on one zero, their energies agreed within 0.13 meV per atom in nine of ten, but about one magnetic run in fifty ended in another state."}, "notes": ["A learned potential took the relaxation's first steps, and DFT finished it. No distortion of lower symmetry was looked for, except any that an order of spins or orbitals brings, so the crystal may be unstable against one.", "The hull is built from a list of measured and predicted phases of these elements, in the same method. Most of those were relaxed by a learned potential and then loosely by DFT, which in a few left the potential's cell as it was.", "A label such as O1 counts that element's sites, in the structure's order.", "The formation energy is relative to α-Ga, black P (measured enthalpies usually start from red P or else from white P, which lies higher) and O₂ molecules.", "The gap in r²SCAN is typically 20 to 30% too narrow, by our tests."], "values": {"formation_energy_eV_per_atom": -2.294, "energy_above_hull_meV_per_atom": 18, "cohesive_energy_eV_per_atom": 5.23, "band_gap_eV": 5.3, "gap_is_direct": false, "least_direct_gap_eV": 5.46, "density_g_per_cm3": 3.41, "volume_Å3_per_atom": 13.38, "magnetic_order": "none", "dimensions_of_bonding": 3, "is_polar": true, "nearest_neighbours_Å": {"P–O": 1.53, "Ga–O": 1.82}, "neighbours": {"Ga": "4 O at 1.82 Å [GaO₄ tetrahedron, angles 106 to 112°]", "P": "4 O (3 at 1.53 and 1 at 1.54 Å)", "O1": "1 P at 1.53 Å and 1 Ga at 1.82 Å (P–O–Ga 142°)", "O2": "1 P at 1.54 Å and 1 Ga at 1.82 Å (P–O–Ga 132°)", "O3": "1 P at 1.53 Å and 1 Ga at 1.82 Å (P–O–Ga 140°)", "O4": "1 P at 1.53 Å and 1 Ga at 1.82 Å (P–O–Ga 136°)"}, "lowest_mixture_of_other_formulas": [{"formula": "GaP3O9", "space_group": "Cc", "share_of_atoms": 0.542, "formation_energy_eV_per_atom": -2.287, "structure_is_from": "the Materials Project"}, {"formula": "Ga3O3(PO4)", "space_group": "R3m", "share_of_atoms": 0.458, "formation_energy_eV_per_atom": -2.212, "structure_is_from": "the Materials Project"}], "energy_above_that_mixture_meV_per_atom": -42}, "measured": ["Measured on GaPO4 (P3121): band gap 7.1 eV.", "Measured on GaPO4 (α-quartz homeotype, P3121): density 3.57 g/cm³ (single crystal, 298 K).", "Measured on GaPO4 (trigonal, P3121): density 3.567 g/cm³.", "Measured on GaPO4 (P3121): density 3570 kg/m³.", "Measured on GaPO4 (trigonal, P3121): formation enthalpy -1413 kJ/mol.", "Measured on GaPO4 (P3121): volume 12.60 Å³/atom (173 K, diffraction).", "Measured on GaPO4 (P3121): volume 12.74 Å³/atom (293 K, diffraction)."], "structure": {"cell": {"a": 4.814, "b": 8.965, "c": 7.799, "beta": 107.48}, "sites": [["Ga", "4a", 0, 0.1561, 0], ["P", "4a", 0.1256, 0.4077, 0.7485], ["O", "4a", 0.1059, 0.3306, 0.9193], ["O", "4a", 0.2853, 0.3049, 0.6514], ["O", "4a", 0.2938, 0.4459, 0.3008], ["O", "4a", 0.323, 0.0527, 0.1234]], "relaxed_in": "r²SCAN", "before_relaxation": {"source": "a calculated one from the Alexandria database", "space_group": "Cc", "cell": {"a": 4.876, "b": 9.283, "c": 7.827, "beta": 107.49}, "sites": [["Ga", "4a", 0, 0.1513, 0], ["P", "4a", 0.1267, 0.4021, 0.7504], ["O", "4a", 0.0979, 0.3223, 0.9164], ["O", "4a", 0.2895, 0.3042, 0.6527], ["O", "4a", 0.2949, 0.4565, 0.3079], ["O", "4a", 0.3293, 0.0551, 0.1227]]}}, "notes_on_the_results": {"notes": ["Through its 4 O, Ga shares corners with 4 P. Through its 4 O, P shares corners with 4 Ga.", "The crystal lies 18 meV per atom above another structure of this formula, a measured one (COD 1518035) in space group P3_121. That structure has a formation energy of −2.312 eV per atom and 12.8 Å³ per atom, and is listed with 18 atoms in its primitive cell. On its own mesh of k-points, that structure's gap is 5.4 eV in r²SCAN.", "No moments survive from a start with parallel spins.", "The band gap is indirect, from the zone-boundary point k = (0.5, 0.5, 0) to Γ. The least direct gap lies at Γ. Here k is in the reciprocal axes of the conventional cell."]}, "run_times": {"relaxation_and_ground_state": ["The learned potential PET-MAD, first guess at the structure, which DFT may not use (12 atoms): 45 s on 4 vCPUs (AMD EPYC).", "r²SCAN single point, 2 runs (12 atoms): 17 s (75 k-points, spin-polarised) and 21 s (300 k-points) on 4 vCPUs (AMD EPYC).", "r²SCAN relaxation (12 atoms, 75 k-points, 5 steps): 8 s on 16 vCPUs (AMD EPYC).", "r²SCAN single point with band energies (12 atoms, 75 k-points, bands at 126 k-points): 9 s on 16 vCPUs (AMD EPYC).", "r²SCAN single point with band energies (12 atoms, 75 k-points, bands at 28 k-points): 12 s on 4 vCPUs (AMD EPYC).", "Together these used 11 vCPU-minutes."]}}